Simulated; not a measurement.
{"formula": "Mg8Ir2Ag", "space_group": "C2/m", "property": "orbital make-up of the electronic states", "method": {"name": "r²SCAN, with Löwdin's projections of the states", "program": "our DFT code", "known_error": "In our tests on 61 crystals, our DFT code and VASP agreed within 0.05 eV on a centre and 1 point on a share nine times in ten, but another choice of orbitals often changes a share by 10 to 60% of itself, and typically moves a centre by 0.1 eV, or by 0.3 for an early metal's d and 0.7 for a metal's p."}, "notes": ["Our DFT code projects the states on free atoms' orbitals, made orthogonal by Löwdin's method, and our own script averages over energy, so counts and shares are approximate.", "A shell's centre is the mean energy of the middle 80% of its filled states, over all its element's atoms, and its marks are the means around their 10% and 90% points. Its count includes its share of the bonds, so a formally empty shell has one too.", "Energies are from the Fermi level, and states are counted down to −12 eV. A shell may have gaps between its marks, so its centre is a mean and needn't be a level. Weight in a distant band can pull a mark far out, and the centre too.", "Densities of states are of both spins, and are converged to about 5%, except beside narrow peaks and in dips. Those at the Fermi level are averaged over about 0.1 eV, so beside a steep edge they take in its tail.", "These states are calculated without spin–orbit coupling, which would split Ir 5d."], "caution": "Some of these results are doubtful; see the notes after them.", "values": {"filled_shells": {"Ir 5d": {"electrons_per_atom": 8.8, "centre_eV": -2.23, "lower_mark_eV": -3.4, "upper_mark_eV": -1.1}, "Ag 4d": {"electrons_per_atom": 9.9, "centre_eV": -5.24, "lower_mark_eV": -5.5, "upper_mark_eV": -4.7}}, "states_at_the_fermi_level_per_eV_per_atom": 0.33, "mean_states_per_eV_per_atom_in_ranges_from_the_fermi_level": {"−1.5 to 0 eV": 0.44, "−0.3 to 0 eV": 0.37, "0 to 0.3 eV": 0.29, "0 to 1.5 eV": 0.29}, "shares_at_the_fermi_level_percent": {"Ir 5d": 17, "Ag 4d": 1, "the rest": 82}, "states_at_the_fermi_level_per_eV_per_atom_of_its_element": {"Ir 5d": 0.31, "Ag 4d": 0.029}}, "structure": {"cell": {"a": 14.552, "b": 4.402, "c": 6.75, "beta": 111.74}, "sites": [["Mg", "4i", 0.1203, 0, 0.4571], ["Mg", "4i", 0.1779, 0, 0.9182], ["Mg", "4i", 0.3333, 0, 0.7635], ["Mg", "4i", 0.4629, 0, 0.2647], ["Ir", "4i", 0.2924, 0, 0.3351], ["Ag", "2a", 0, 0, 0]], "relaxed_in": "r²SCAN", "starting_structure": "a calculated one from the Alexandria database"}, "ground_state": {"method": "r²SCAN", "program": "our DFT code", "energy_above_hull_meV_per_atom": 44, "magnetic_order": "none"}, "notes_on_the_results": {"notes": ["Within 1.5 eV of the Fermi level the density of states, per eV and atom and averaged over about 0.1 eV, is highest (0.77) at the lower end of that range. Within 1.5 eV of the Fermi level it is lowest (0.24) at +0.30 eV.", "The rest of the states lies in shells that aren't named, such as most elements' outer s, or in no orbital, as between the atoms. At the Fermi level it is so large that the named shells are a poor description. Most metals' empty p shells aren't projected on, so their neighbours' counts and shares take in part of that weight."]}, "run_times": {"this_property": ["Our DFT code, r²SCAN single point with density of states (11 atoms, 486 k-points, 2,816-point k-mesh for the density of states): 35 s on 16 vCPUs (AMD EPYC)."]}}